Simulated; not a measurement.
{"formula": "ZrPd4Al3", "space_group": "R-3m", "property": "electric field gradients and quadrupole couplings", "method": {"name": "r²SCAN", "program": "our DFT code", "known_error": "In our tests on 74 crystals, 83 quadrupole couplings of various elements lay typically 10% from the measured ones, and within 25% four times in five, though small ones can be far off."}, "notes": ["The gradients are for atoms at rest. Vzz is the tensor's principal value of largest size. A coupling is the size of eQVzz/h, for the isotope's tabulated quadrupole moment Q (Stone, IAEA, INDC(NDS)-0833, 2021). A site's number counts its element's sites in the structure's order."], "caution": "Some of these results are doubtful; see the notes after them.", "values": {"sites": {"Zr": {"Vzz_1e21_V_per_m2": -4.92, "asymmetry": 0.0, "isotope": "91Zr", "quadrupole_coupling_size_MHz": 20.9, "highest_NQR_line_MHz": 6.28}, "Pd1": {"Vzz_1e21_V_per_m2": -0.86, "asymmetry": 0.0, "isotope": "105Pd", "quadrupole_coupling_size_MHz": 13.7, "highest_NQR_line_MHz": 4.11}, "Pd2": {"Vzz_1e21_V_per_m2": 4.11, "asymmetry": 0.0, "isotope": "105Pd", "quadrupole_coupling_size_MHz": 65.5, "highest_NQR_line_MHz": 19.7}, "Al1": {"Vzz_1e21_V_per_m2": -0.54, "asymmetry": 0.0, "Vzz_axis": "along c (towards a neighbouring Pd)", "isotope": "27Al", "quadrupole_coupling_size_MHz": 1.9, "highest_NQR_line_MHz": 0.57}, "Al2": {"Vzz_1e21_V_per_m2": 2.05, "asymmetry": 0.0, "Vzz_axis": "along c (towards a neighbouring Pd)", "isotope": "27Al", "quadrupole_coupling_size_MHz": 7.27, "highest_NQR_line_MHz": 2.18}}}, "structure": {"cell": {"a": 4.3, "c": 23.39}, "sites": [["Zr", "3a", 0, 0, 0], ["Pd", "6c", 0, 0, 0.1303], ["Pd", "6c", 0, 0, 0.3941], ["Al", "3b", 0, 0, 0.5], ["Al", "6c", 0, 0, 0.2477]], "relaxed_in": "r²SCAN", "starting_structure": "a calculated one from the Alexandria database"}, "ground_state": {"method": "r²SCAN", "program": "our DFT code", "energy_above_hull_meV_per_atom": 68, "magnetic_order": "none"}, "notes_on_the_results": {"notes": ["By Löwdin's projections, Al1's p orbital along the axis of Vzz holds 0.71 electrons, and the two across it 0.75 each on average; Al2's p orbital along the axis of Vzz holds 0.76 electrons, and the two across it 0.82 each on average. These counts move charge from anions to cations, so they compare only between sites with like neighbours, and to about 0.03 electron. In our tests an imbalance of under 0.2 electron followed the gradient poorly.", "The gradient at Pd1 and Pd2 is what is left of large parts that cancel. In our repeats of gradients over 0.3 × 10²¹ V/m² that passed our other checks, our DFT code's and VASP's sizes differed by over a quarter at 3 of 36 sites of Pd and 12 of 55 of Pt.", "At Zr, Pd1 and Pd2, a coarser mesh of k-points may change the gradient by up to a quarter, or by 0.04 × 10²¹ V/m² where it is small."]}, "run_times": {"this_property": ["Our DFT code, r²SCAN single point with electric field gradients, 2 runs (8 atoms): 8 s (1,728 k-points) and 15 s (4,000 k-points) on 16 vCPUs (AMD EPYC).", "Our DFT code, r²SCAN single point (8 atoms, 864 k-points): 21 s on 4 vCPUs (AMD EPYC).", "Together these used 7.5 vCPU-minutes."]}}